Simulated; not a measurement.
{"what": "The passage of one Au atom through monolayer 1T-SnS₂ with no defect.", "series": ["Metals through monolayer 1T-SnS₂ with no defect (the metal changes)", "Au through openings in monolayer 1T-SnS₂ (the opening changes)", "Au through sheets with no defect (the sheet changes)"], "method": "Plane-wave PAW DFT in our DFT code, with a smooth cutoff about 420 eV, Gaussian smearing of 0.01 eV, a dipole correction and a search for lower electronic states at each minimum and top. Structures, and every value that names no other method, are from r²SCAN+rVV10 on Γ alone, at its own lattice constant. The values of HSE06+rVV10, rev-vdW-DF2, RPBE are single points at those structures, and not their own minima or saddles. HSE06's rVV10 has our DFT code's own fitted damping. RPBE has no dispersion. Each value under energies includes the change that r²SCAN+rVV10 gave on a Γ-centred 3×3 k-mesh. The periodic cell is neutral, with one guest, and the sheet free-standing, with no substrate, metal film or field. Energies are static, with no zero-point or thermal terms, and with collinear spin and no spin–orbit coupling.", "search": "The learned potential PET-MAD-S 1.6 proposed the structures: it dropped the atom on up to ten spots of each face (or of one, where they're alike) and put it at 16 random places in the sheet, all within 2.4 Å of the cell's middle, and relaxed 4 ways through, of which 1 had its minima relaxed in DFT. The minima and tops given here were then relaxed in r²SCAN+rVV10, with every atom free and the cell fixed, the tops by a climbing elastic band. The atom was also dropped on any of the usual sites that those lacked in r²SCAN+rVV10 itself. The path is the lowest over all those hops, which may be joined through copies by symmetry. Hops that looked far lower than the highest weren't climbed. No path was tried on which the atom stays behind in place of one of the sheet's, so a lower route may exist. The landings and the path were chosen on the coarser k-mesh. In choosing the deepest minimum, one more within 0.15 eV of the lowest was also compared on the finer one.", "lab_check": "The barriers are unchecked, as we found no measured one for a metal's passage through a known opening. Against related measurements, mostly on supported sheets or bulk crystals, r²SCAN+rVV10 missed two of our marks. Taking a top under the free atom's energy plus 0.3 eV as passable, it gave 4 of 5 reported outcomes (3 of them inferred with DFT's help), but not the only one that was blocked, Au at bilayer silica. For K on graphene it gave a binding 46% (0.46 eV) stronger, and a height just over 7% lower, than those on graphite, against marks of 25% and 7%. It met our marks on 6 bond lengths in graphene's holes (1.2% off on average; 4 are EXAFS fits of N-doped carbon powders) and on adatoms' sites and magnetism (5 of 6 right, but not Co's site).", "known_errors": "The search can miss a lower path or minimum. A second one, with other random starts and twice the effort, moved 5 of 58 random cases' barriers by over 0.1 eV: one down by 0.4 eV (53%), and four up by 8 to 14%. Another learned potential led DFT to a barrier over 0.1 eV lower in 2 of 27 (by 4 to 5%), and to such a deeper minimum in 1 of 28 (by 7% of its binding). Cells about twice as large moved 10 barriers by 0.05 eV on average (1.5% of their mean, but 45% of the smallest), and their binding energies by up to 7%, though the cases that depend most on the k-mesh weren't among them. In 4 cases VASP, on the same structures, differed by up to 0.02 eV in the barrier (at most 8%) and up to 0.13 eV in the binding energy (29% of that one).", "definitions": "A minimum counts if the guest has pulled none of the sheet's atoms from its place, or else only where no other was found. A landing is the lowest such one that an atom dropped from that side relaxed into, which can lie within the sheet, or at which the proposed paths stopped at over 2.0 Å from the middle on that side, if the way from there has the same top. A barrier is the path's top over that landing, so it leaves out the energy to get away again afterwards. The binding energy is the free atom's and the empty sheet's, less that of the deepest minimum that counts, which needn't lie on the path. A height is over the sheet's middle plane, as that lies about the atom. The solid metal is fcc Au. An atom is out of its place if it has lost over half of its bonds or, except at a landing, if the guest has taken its site. Such exchanges weren't searched for, and can lie much deeper.", "empty_sheet": {"cell": "Sn16S32", "unstrained_lattice_constant_A": 3.655, "faces_are_alike": true, "widest_straight_channel_radius_to_the_nuclei_A": 1.21, "cell_moment_muB": {"r²SCAN+rVV10": 0.0, "HSE06+rVV10": 0.0, "rev-vdW-DF2": 0.0, "RPBE": 0.0}, "highest_filled_and_lowest_empty_level_from_the_upper_vacuum_eV": {"r²SCAN+rVV10": [-7.16, -5.14], "HSE06+rVV10": [-7.49, -4.97]}}, "free_atom_moment_muB": {"r²SCAN+rVV10": 1.0, "HSE06+rVV10": 1.0, "rev-vdW-DF2": 1.0, "RPBE": 1.0}, "energies": {"barrier_from_above_eV": {"r²SCAN+rVV10": 2.37, "HSE06+rVV10": 2.36, "rev-vdW-DF2": 2.23, "RPBE": 2.23}, "binding_energy_eV": {"r²SCAN+rVV10": 1.89, "HSE06+rVV10": 1.67, "rev-vdW-DF2": 1.8, "RPBE": 0.86}, "top_over_the_free_atom_eV": {"r²SCAN+rVV10": 0.48, "HSE06+rVV10": 0.69, "rev-vdW-DF2": 0.43, "RPBE": 1.36}, "deepest_minimum_over_the_solid_metal_eV": {"r²SCAN+rVV10": 1.93}, "top_over_the_solid_metal_eV": {"r²SCAN+rVV10": 4.29}}, "agreement": {"barrier_from_above": "The 4 functionals span 0.14 eV (6% of r²SCAN+rVV10's value), and agree on the sign.", "binding_energy": "The 4 functionals span 1.03 eV (54% of r²SCAN+rVV10's value), and agree on the sign.", "top_over_the_free_atom": "The 4 functionals span 0.93 eV (194% of r²SCAN+rVV10's value), and agree on the sign."}, "rates": {"about": "log₁₀ of the passages a second of an atom at the upper landing, by Arrhenius's law with an assumed, and not calculated, attempt frequency of 10¹³ per second. It leaves out getting away on the far side, and the atom's leaving by easier ways.", "at_100_C": {"r²SCAN+rVV10": -19.0, "HSE06+rVV10": -18.9, "rev-vdW-DF2": -17.1, "RPBE": -17.1, "spread_in_decades": 1.9}, "at_400_C": {"r²SCAN+rVV10": -4.7, "HSE06+rVV10": -4.7, "rev-vdW-DF2": -3.7, "RPBE": -3.7, "spread_in_decades": 1.0}}, "landing_from_above": {"height_A": 1.99, "nearest_neighbours_A": {"S": [2.29, 2.29], "Sn": [2.67]}, "guest_hirshfeld_moment_muB": 0.1, "guest_bader_charge_e": 0.09, "sheet_bonds_opened": ["S–Sn from 2.57 to 3.51 Å", "S–Sn from 2.57 to 3.51 Å"], "largest_move_of_a_sheet_atom_A": 0.58, "cell_moment_muB": {"r²SCAN+rVV10": 1.0, "HSE06+rVV10": 1.0, "rev-vdW-DF2": 1.0, "RPBE": 1.0}, "about_the_moments": "On the finer k-mesh r²SCAN+rVV10 gives the cell 0.78 μB, so these moments, and the splitting of any levels, come partly from the coarser one.", "highest_filled_and_lowest_empty_level_from_the_upper_vacuum_eV": {"r²SCAN+rVV10": [-5.46, -5.25], "HSE06+rVV10": [-5.55, -5.08]}}, "top_of_the_path": {"height_A": -0.11, "nearest_neighbours_A": {"S": [2.35, 2.37], "Sn": [2.57, 2.59]}, "guest_hirshfeld_moment_muB": 0.03, "guest_bader_charge_e": -0.06, "sheet_bonds_opened": ["S–Sn from 2.57 to 4.24 Å", "S–Sn from 2.57 to 4.03 Å", "S–Sn from 2.57 to 3.60 Å"], "largest_move_of_a_sheet_atom_A": 1.25, "cell_moment_muB": {"r²SCAN+rVV10": 1.0, "HSE06+rVV10": 1.0, "rev-vdW-DF2": 1.0, "RPBE": 1.0}, "about_the_moments": "On the finer k-mesh r²SCAN+rVV10 gives the cell 0.78 μB, so these moments, and the splitting of any levels, come partly from the coarser one.", "highest_filled_and_lowest_empty_level_from_the_upper_vacuum_eV": {"r²SCAN+rVV10": [-5.42, -5.26], "HSE06+rVV10": [-5.49, -5.1]}, "energy_of_bending_the_sheet_alone_eV": 3.31}, "path": {"about": "From above to below, in r²SCAN+rVV10, without the finer mesh. Energies count from the landing from above, and the images' include the smearing's entropy.", "steps": [{"minimum_eV": 0.0, "height_A": 1.99, "nearest_neighbours_A": {"S": [2.29, 2.29], "Sn": [2.67]}}, {"hop": "climbed", "top_eV": 2.27, "images_height_A": [1.99, 1.93, 1.67, 0.66, -0.11, -0.84, -1.72, -1.96, -1.99], "images_eV": [0.0, 0.35, 1.0, 1.87, 2.27, 1.95, 0.84, 0.18, 0.0], "images_cell_moment_muB": [1.0, 1.0, 1.0, 1.0, 1.0, 1.0, 1.0, 1.0, 1.0]}, {"minimum_eV": 0.0, "height_A": -1.99, "nearest_neighbours_A": {"S": [2.29, 2.29], "Sn": [2.67]}}]}, "structures": {"about": "Cartesian positions in Å, from r²SCAN+rVV10, of the guest and of 24 of the sheet's atoms about its way.", "cell": [[14.62, 0.0, 0.0], [-7.31, 12.662, 0.0], [0.0, 0.0, 17.0]], "empty": ["Sn -0.91 1.58 0.00", "S 0.91 0.53 1.46", "S -0.91 -0.53 -1.46", "S -0.91 3.69 1.46", "S -2.74 2.64 -1.46", "Sn 0.91 -1.58 0.00", "S 2.74 -2.64 1.46", "S 0.91 -3.69 -1.46", "Sn 2.74 1.58 0.00", "S 4.57 0.53 1.46", "S 2.74 -0.53 -1.46", "Sn 0.91 4.75 0.00", "S 2.74 3.69 1.46", "S 0.91 2.64 -1.46", "Sn 4.57 -1.58 0.00", "S 4.57 2.64 -1.46", "S -4.57 -2.64 1.46", "Sn -4.57 1.58 0.00", "S -2.74 0.53 1.46", "S -4.57 -0.53 -1.46", "Sn -0.91 -4.75 0.00", "Sn -2.74 -1.58 0.00", "S -0.91 -2.64 1.46", "S -2.74 -3.69 -1.46"], "landing_from_above": ["Au -0.91 0.72 1.99", "Sn -0.91 1.75 -0.47", "S 1.34 0.33 1.82", "S -0.91 -0.63 -1.36", "S -0.91 3.78 1.29", "S -2.90 2.67 -1.59", "Sn 0.95 -1.61 0.16", "S 2.81 -2.72 1.51", "S 0.89 -3.63 -1.41", "Sn 2.79 1.59 0.06", "S 4.62 0.52 1.49", "S 2.71 -0.52 -1.38", "Sn 0.93 4.81 -0.10", "S 2.71 3.73 1.43", "S 1.07 2.67 -1.59", "Sn 4.58 -1.59 0.02", "S 4.56 2.64 -1.47", "S -4.64 -2.72 1.51", "Sn -4.62 1.59 0.06", "S -3.16 0.33 1.82", "S -4.54 -0.52 -1.38", "Sn -0.91 -4.75 0.03", "Sn -2.78 -1.61 0.16", "S -0.91 -2.67 1.57", "S -2.72 -3.63 -1.41"], "top_of_the_path": ["Au 0.21 0.15 -0.08", "Sn -1.20 2.03 -1.13", "S 1.18 0.52 2.04", "S -1.11 -0.47 -1.93", "S -0.98 3.56 0.91", "S -3.22 2.91 -2.02", "Sn 1.11 -1.99 1.07", "S 3.11 -2.93 2.03", "S 0.96 -3.53 -1.00", "Sn 2.99 1.42 0.51", "S 4.86 0.48 1.83", "S 2.88 -0.56 -0.99", "Sn 0.88 4.74 -0.40", "S 2.56 3.70 1.37", "S 0.91 2.86 -2.05", "Sn 4.70 -1.63 0.30", "S 4.50 2.52 -1.28", "S -4.50 -2.61 1.36", "Sn -4.65 1.58 -0.20", "S -2.74 0.65 1.06", "S -4.69 -0.54 -1.66", "Sn -0.93 -4.76 0.19", "Sn -2.78 -1.47 -0.22", "S -1.16 -2.71 1.73", "S -2.63 -3.69 -1.44"]}, "run_times": ["relaxation with r²SCAN+rVV10 in our DFT code (3 atoms): 7 s on 8 vCPUs (AMD EPYC).", "starting structures, relaxed by the learned potential PET-MAD-S 1.6 (48 atoms): 23 s on 4 vCPUs (AMD EPYC).", "r²SCAN+rVV10 relaxations in our DFT code, with searches for lower electronic states, 8 runs (48 to 49 atoms): 19 to 148 s each on 16 vCPUs (AMD EPYC).", "a search for resting places and paths, by the learned potential PET-MAD-S 1.6 (49 atoms): 640 s on 8 vCPUs (AMD EPYC).", "r²SCAN+rVV10 climbing elastic band in our DFT code, with a search for lower electronic states at its top, 2 runs (49 atoms): 366 to 516 s each on 16 vCPUs (AMD EPYC).", "single points in our DFT code, with searches for lower electronic states, by r²SCAN+rVV10, rev-vdW-DF2, RPBE, 5 runs (1 to 49 atoms): 47 to 553 s each on 16 vCPUs (AMD EPYC).", "HSE06+rVV10 single point in our DFT code, started from r²SCAN+rVV10's, with searches for lower electronic states, 4 runs (1 to 49 atoms): 10 to 37 s each on one H200.", "single points in our DFT code, with searches for lower electronic states, by r²SCAN+rVV10 (48 atoms): 26 s on 16 vCPUs (AMD EPYC).", "r²SCAN+rVV10 relaxation of the solid metal in our DFT code (1 atoms): 17 s on 8 vCPUs (AMD EPYC)."]}